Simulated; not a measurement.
{"formula": "K4PaNp3S8", "space_group": "R-3m", "property": "electric field gradients and quadrupole couplings", "method": {"name": "r²SCAN+rVV10", "program": "dft", "known_error": "In our tests on 74 crystals, none a known magnet or with a U, 83 quadrupole couplings lay typically 10% from the measured ones, but small ones can be far off, and in four salts with nearly degenerate d orbitals Fe's Mössbauer splittings were mostly 1.6 to 3 times too large."}, "notes": ["The gradients are for atoms at rest. Vzz is the tensor's principal value of largest size. A coupling is the size of eQVzz/h, for the isotope's tabulated quadrupole moment Q (Stone, IAEA, INDC(NDS)-0833, 2021). A site's number counts its element's sites in the structure's order.", "Spin–orbit coupling is left out, which can move the gradients at and beside Pa and Np. In our tests it moved some heavy elements' by next to nothing, and Bi's in Bi₂Se₃ by over half.", "The gradients are those of the magnetic state, whose order, uneven filling of the orbitals or slight distortion can give a site a gradient or an asymmetry that the structure's symmetry forbids. Where it makes a site's atoms differ, the largest is given. An NQR line leaves out the hyperfine field of that order, which would split it.", "The remaining notes are on the crystal's structure and ground state.", "Few compounds of Pa have been made, so a missing competing phase is likelier than usual.", "A partly filled 5f shell has several states in r²SCAN, and a calculation can end in one that is up to 0.1 eV per atom above the lowest, with another gap and another ranking of the magnetic orders.", "The ground state's moments on protactinium and neptunium are the spins alone, without the orbital moments that spin–orbit coupling brings. The real moments on protactinium and neptunium, and their order, may be quite different, or they may vanish.", "r²SCAN+rVV10 can give a metal moments that are too large, or that the real one lacks, and can choose the wrong order."], "caution": "Some of these results are doubtful; see the notes after them.", "structure": {"cell": {"a": 8.185, "c": 21.942}, "sites": [["K", "3a", 0, 0, 0], ["K", "9e", 0.5, 0, 0], ["Pa", "3b", 0, 0, 0.5], ["Np", "9d", 0.5, 0, 0.5], ["S", "6c", 0, 0, 0.2369], ["S", "18h", 0.1634, 0.8366, 0.5698]], "relaxed_in": "r²SCAN+rVV10", "starting_structure": "a calculated one from the Alexandria database"}, "values": {"sites": {"K1": {"Vzz_1e21_V_per_m2": -1.49, "asymmetry": 0.0, "Vzz_axis": "along c", "isotope": "39K", "quadrupole_coupling_size_MHz": 2.17, "highest_NQR_line_MHz": 1.09}, "K2": {"Vzz_1e21_V_per_m2": -1.61, "asymmetry": 0.18, "Vzz_axis": "along c", "isotope": "39K", "quadrupole_coupling_size_MHz": 2.35, "highest_NQR_line_MHz": 1.18}, "Pa": {"Vzz_1e21_V_per_m2": null}, "Np": {"Vzz_1e21_V_per_m2": null}, "S1": {"Vzz_1e21_V_per_m2": -0.2, "asymmetry": 0.0, "isotope": "33S", "quadrupole_coupling_size_MHz": 0.33, "highest_NQR_line_MHz": 0.165}, "S2": {"Vzz_1e21_V_per_m2": 0.09, "asymmetry": 0.05, "isotope": "33S", "quadrupole_coupling_size_MHz": 0.158, "highest_NQR_line_MHz": 0.079}}}, "ground_state": {"method": "r²SCAN+rVV10", "program": "dft", "energy_above_hull_meV_per_atom": 17, "magnetic_order": "ferromagnetic", "kind_of_order_is_decided_in_this_method": false}, "notes_on_the_results": {"notes": ["In 10²¹ V/m², Vzz comes out as +0.81 (asymmetry 0.00) at Pa and +12.6 (asymmetry 0.05) at Np. That isn't given as a value, since the f shell may be partly filled, and this calculation can't be relied on for which of its orbitals are filled.", "At S1 and S2, a coarser mesh of k-points may change the gradient by up to a quarter, or by 0.04 × 10²¹ V/m² where it is small.", "The remaining notes are on the crystal's structure and ground state.", "The magnetic order is undecided, since the lowest states are too close to rank with confidence.", "The ground state's Fermi level lies about 0.3 eV above a gap of about 0.5 eV, with 2 electrons between them for every 16 atoms. r²SCAN puts the filled 5f levels of protactinium and neptunium too high and the empty ones too low, which can close a gap, and then makes its magnetic order unreliable.", "Spin–orbit coupling takes the ground state's density of states at the Fermi level from 0.28 to 0.45 per eV per atom."]}, "run_times": {"this_property": ["r²SCAN+rVV10 single point with electric field gradients, 2 runs (16 atoms, spin-polarised): 50 s (6×6×6 k-mesh) and 4.2 min (448 k-points) on 16 vCPUs."]}}